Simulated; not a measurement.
{"fragment": "Ni(tmeda)", "formula": "NiC6H16N2", "covered_by": "Cl*, 6 in the cell, or 5.2 a nm²", "abbreviations": {"tmeda": "tetramethylethylenediamine, C6H16N2"}, "face": "NiSi₂(111)", "about": "Part of a network of reactions for the thermal atomic layer deposition of NiSi2 on itself. The slab was cut from the crystal at rev-vdW-DF2's lattice (a = 5.437 Å), and is 10.9 Å thick, with its lowest 50% of atoms held and Si outermost. In rev-vdW-DF2 it had the lowest surface energy of 18 endings of 9 low-index faces that aren't polar, each in its smallest cell, at chemical potentials midway between those of the film's equilibria with its two neighbouring solids. In rev-vdW-DF2's tests of this slab with Cl, CO and an adatom, a finer k-mesh than the energies' moved an energy of adsorption by up to 0.02 eV (2.5%), a wider cell (where the site was the same) by 0.009 eV (1.1%), and more held layers by 0.01 eV (1.2%), where the percentages are of those energies' mean size.", "method": "Plane-wave PAW DFT in our DFT code. rev-vdW-DF2 made the structures and vibrations, from starts that learned potentials proposed, and r²SCAN+rVV10, optB88-vdW and RPBE are single points on those structures. optB88-vdW is close kin to rev-vdW-DF2, so their agreement shows little. RPBE has no dispersion, so it binds large fragments too weakly, to the slab and to each other. A star marks what is adsorbed. Energies are electronic, with no zero-point energy unless they say so. PET-MAD ran with D3 dispersion. The slab is Ni36Si72, with its lowest 54 atoms held, in a cell of 1.15 nm² by 32.5 Å, with a dipole correction. Its k-mesh is 2×2 shifted for structures and 3×3 shifted for energies, which are extrapolated from a Gaussian smearing of 0.2 eV. Each energy had a search for lower electronic states. rev-vdW-DF2's also tested for a magnet, and the other methods have spin only where it found one. In a bond or a structure the slab's atoms are marked (s) and the layer's (l), and z is from the slab's highest atom under the layer alone. Atoms count as bonded within 1.22 times the sum of their covalent radii plus 0.1 Å, and hollows of different stacking aren't told apart. Wavenumbers are with the slab held still, so by the reduced mass the stretch of a bond to one of its atoms is too low, by up to about half where that atom is much the lighter. The layer is held still too, so the stretch of a heavy atom's bond to one of its light atoms can be several times too low. The layer's copies are spectators, and whatever the equation names is added to them. Every structure has that same count, which stay whole on the slab but are arranged anew, and its energy is taken against the layer alone, as its own search arranged it, which needn't be the lowest way. What is added can squeeze the spectators into the rest of a small cell, which can cost more than on a wide face at this coverage. Only a metal atom that is added, bare or in a complex, may bond to spectators, and not if one of its ligands is their like. Any other bond to one counts as another species, and so as another step. Whether such a layer would form, or last at a process's temperature, isn't tested here.", "the_layer_alone_in_rev-vdW-DF2": {"copies_by_their_bonds": {"Cl to 1 Si": 6}}, "known_errors": ["Against 9 binding energies of H, O and small molecules on Ru, Rh and Ir, derived from measurements, the mean absolute error was 0.33 eV (29% of the mean size) in rev-vdW-DF2, 0.49 (43%) in r²SCAN+rVV10, 0.33 (29%) in optB88-vdW and 0.29 (25%) in RPBE. In rev-vdW-DF2, all of them were too strong. RPBE's error is mostly that of NH₃ and two alkanes, which it binds too weakly or not at all. In rev-vdW-DF2, 7 differences between them of over 0.2 eV (0.61 on average) were 25% off, and 100% had the right sign. So rev-vdW-DF2 missed our pass mark (0.2 eV and 25%, with differences under 50% off and 85% right in sign). Trends between faces are barely tested. No measured case had a halogen, a precursor or a large ligand, or was on Mo or a compound.", "In all 26 whole reactions that were checked against tabulated enthalpies (of metal halides, carbonyls and RuO₄), all four methods put the way from the gaseous precursor to the film too far uphill, by a mean 1.6 to 1.9 eV a molecule (47% to 57% of the mean size). Their spread doesn't show this error, and how it's shared among the steps is unknown.", "That check is of clean faces. Among spectators only two values were checked, water's binding among O on Ru and CO's barrier to burning among O on Rh (with 0.44 of a layer, against the measured 0.5), and the mean absolute error was 0.18 eV (20% of the mean size) in rev-vdW-DF2, 0.33 (37%) in r²SCAN+rVV10, 0.18 (21%) in optB88-vdW and 0.27 (30%) in RPBE. These are too few for a pass.", "A lower arrangement may exist. A fragment that is no step's reactant has seldom had such a start.", "Of 161 random states and tops on covered faces, a search twice as long from another seed found one lower by over 0.1 eV for 29 (18%), by 1.12 eV at most, and only a higher one for 25. It found one for 1 of the 2 that had none.", "In 14 random cases with no spin in the narrower cells, VASP's r²SCAN+rVV10 gave the saddles' heights over their two ends within 0.008 eV of this program's on average (1.0% of their mean size), and 0.04 eV at worst."], "search": "The learned potential PET-MAD relaxed 65 starts, and then 32 changes to the lowest. Another learned potential relaxed the lowest again. DFT relaxed 5 of the proposed structures.", "reaction": "Ni(solid) + 6 CH4(g) + 2 NH3(g) → Ni(tmeda)* + 7 H2(g)", "its_energy_eV": {"covered": {"rev-vdW-DF2": 3.72, "r²SCAN+rVV10": 4.31, "optB88-vdW": 3.54, "RPBE": 6.44, "range": "2.90 eV, 64% of their mean size (0.77 eV without RPBE)", "signs": "agree"}, "clean": {"rev-vdW-DF2": 3.86, "r²SCAN+rVV10": 4.38, "optB88-vdW": 3.78, "RPBE": 6.7}}, "rise_from_the_clean_face_eV": {"rev-vdW-DF2": -0.14, "r²SCAN+rVV10": -0.07, "optB88-vdW": -0.25, "RPBE": -0.26, "range": "0.19 eV, 106% of their mean size (0.18 eV without RPBE)", "signs": "agree"}, "in_rev-vdW-DF2": {"bonded": "Ni to 3 Ni and 4 Si", "bonded_on_the_clean_face": "Ni to 3 Ni and 4 Si; N to 1 Si", "bonds_to_the_slab_Å": {"Ni1–Si(s)": [2.3, 2.33, 2.35, 2.35], "Ni1–Ni(s)": [2.66, 2.66, 2.67]}, "own_bonds_Å": {"Ni1–N6": 2.12, "C2–N6": 1.49, "N6–C7": 1.49, "N6–C11": 1.5, "C11–C14": 1.53, "C14–N17": 1.45, "N17–C18": 1.46, "N17–C22": 1.46}, "bader_charge_e": 0.19, "bader_charges_e": {"Ni1": -0.02, "C2": 0.28, "N6": -0.92, "C7": 0.28, "C11": 0.28, "C14": 0.34, "N17": -0.96, "C18": 0.34, "C22": 0.34}, "work_function_eV": {"the_layer_alone": 5.64, "with_it": 4.68}, "wavenumbers_cm-1": "50 56 60 68 82 106 127 152 161 188 195 231 233 244 254 301 318 338 355 365 438 458 483 529 773 820 874 944 985 1018 1032 1042 1061 1077 1083 1112 1131 1155 1191 1213 1241 1269 1294 1328 1373 1389 1396 1407 1413 1423 1427 1432 1436 1440 1443 1446 1453 1459 1464 2725 2857 2877 2890 2900 2907 2973 2974 2990 2999 3011 3012 3016 3029 3039 3050", "to_the_nearest_spectators_Å": ["H15–Cl(l) 2.71", "H12–Cl(l) 2.74", "H24–Cl(l) 2.74"], "structure_Å": "Ni1 0.00 0.00 0.64; C2 -0.98 0.97 3.28; H3 -0.90 1.05 4.38; H4 -1.91 0.44 3.02; H5 -1.02 1.98 2.85; N6 0.20 0.25 2.73; C7 1.39 1.09 3.02; H8 1.30 2.06 2.52; H9 1.46 1.27 4.11; H10 2.31 0.58 2.69; C11 0.43 -1.03 3.47; H12 1.34 -1.48 3.04; H13 0.64 -0.77 4.52; C14 -0.74 -2.02 3.47; H15 -1.69 -1.49 3.35; H16 -0.66 -2.72 2.60; N17 -0.79 -2.74 4.74; C18 0.28 -3.72 4.88; H19 1.26 -3.25 4.72; H20 0.26 -4.13 5.90; H21 0.18 -4.56 4.16; C22 -2.10 -3.30 5.04; H23 -2.08 -3.72 6.05; H24 -2.41 -4.10 4.34; H25 -2.86 -2.51 5.00; Si(s) -0.02 0.00 -1.66; Ni(s) -1.92 -1.11 -0.83; Ni(s) -0.01 2.22 -0.85; Ni(s) 1.90 -1.11 -0.86; Si(s) 1.94 1.12 -0.08; Si(s) -1.95 1.12 -0.01; Si(s) -0.02 -2.25 0.04; Cl(l) -3.97 -2.20 2.07; Cl(l) 3.80 -2.20 2.09; Cl(l) -1.97 -5.64 2.11"}, "run_times": ["a search for a fragment's layers with the learned potential PET-MAD (126 atoms): 3,204 s on 16 vCPUs (AMD EPYC).", "anneals by molecular dynamics, and relaxations with a learned potential, and not DFT (114 atoms): 96 s on one shared H100.", "relaxations with a learned potential, and not DFT, 2 runs (114 to 139 atoms): 1 to 2 s each on one shared H100.", "rev-vdW-DF2 relaxation of a slab in our DFT code, 8 runs (114 to 139 atoms): 76 to 499 s each on 16 vCPUs (AMD EPYC, Intel Xeon).", "rev-vdW-DF2 single point on a slab in our DFT code, with a search for lower electronic states, 4 runs (114 to 139 atoms): 41 to 525 s each on 16 vCPUs (AMD EPYC, Intel Xeon).", "a search for a fragment's poses with the learned potential PET-MAD (133 atoms): 1,034 s on 16 vCPUs (AMD EPYC).", "a search for a fragment's poses among spectators with the learned potential PET-MAD (139 atoms): 699 s on 16 vCPUs (AMD EPYC).", "r²SCAN+rVV10 single point on a slab in our DFT code, with a search for lower electronic states, 2 runs (114 to 139 atoms): 207 to 292 s each on 16 vCPUs (AMD EPYC, Intel Xeon).", "optB88-vdW single point on a slab in our DFT code, with a search for lower electronic states, 2 runs (114 to 139 atoms): 58 to 72 s each on 16 vCPUs (AMD EPYC).", "RPBE single point on a slab in our DFT code, with a search for lower electronic states, 2 runs (114 to 139 atoms): 86 to 88 s each on 16 vCPUs (AMD EPYC, Intel Xeon).", "rev-vdW-DF2 force constants of an adsorbate by finite differences in our DFT code, 5 runs (139 atoms): 594 to 1,472 s each on 16 vCPUs (AMD EPYC, Intel Xeon)."]}